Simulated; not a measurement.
{"title": "The residual resistivity of TaC (rock salt) with Ru on sites of Ta, 2.9 for each 100 of all its sites, which is 6% of its Ta sites", "composition, at.%": {"Ta": 47.1, "C": 50.0, "Ru": 2.9}, "the perfect crystal": "TaC (rock salt), Fm-3m (225)", "series": ["The residual resistivity of TaC (rock salt) with Ru on sites of Ta", "The residual resistivity of TaC (rock salt) with defects, about 3 for each 100 of all the crystal's sites", "The residual resistivity of carbides with Ru on sites of the other element, about 3 for each 100 of all the crystal's sites"], "method": "The Kubo–Greenwood formula, summed by our own script on the levels and velocities of plane-wave PAW DFT in VASP 6.6.1, in r²SCAN, PBEsol and LDA, all on structures that PBEsol relaxed at 520 eV on 2×2×2 k-points. Each method has one self-consistent run on each cell, on 8 other inequivalent k-points, at 400 eV, with a Gaussian smearing of 0.1 eV and the PBE PAW datasets C, Ru and Ta. The runs have no spin, and no moments were tried. A periodic cell conducts perfectly by itself, so each one's conductivity, as a mean over directions, was summed with an added scattering rate η of 0.1 to 0.5 eV (a Lorentzian's half width), and fitted to 1/(ρ + aη) + cη. The result is the cells' mean ρ, and the extrapolation is our own. The atoms are at rest, so it leaves out phonons, as well as grain boundaries, surfaces, spin–orbit coupling and localisation beyond the cell.", "structures found by": "Three supercells of different shapes each had 104 Ta and 104 C sites. In each, 6 random Ta atoms were replaced by Ru. Each cell was shaken and relaxed on the learned potential PET-MAD, and PBEsol then relaxed its atoms and its cell. The disorder is frozen in, and wasn't annealed. We didn't calculate whether the crystal would hold so much, or would hold it in this form, so a real film may instead have other defects, clusters or a second phase.", "our tests": "We compared about 680 of our results with about 3 defects for each 100 sites, in PBEsol, with the dilute limit by another method and program, which they needn't match exactly. In hosts with ample carriers, about 530 defects with no spin gave a median of 0.99 times that limit, with four fifths between 0.78 and 1.22 times, and all between 0.3 and 2.5. Another 70 weak scatterers, whose limit is under 5 µΩ·cm, gave 0.8 to 2.3 times, and 34 that were run with spin 0.2 to 1.9. In semimetals and other hosts with few carriers, 46 gave 0.1 to 3.3 times. That leaves out the cases that we call unresolved and ten whose guests lay in another place, and no larger amount was compared. The functionals share these errors, so their spread is no bound on them.", "lab check": "This method narrowly passed its lab check on crystals. r²SCAN (or PBEsol, for three with moments) was off by a factor of 1.32 on average, where our limit for passing is 1.35, against the measured residual resistivities of 21 crystals with 2 to 26% of vacancies or solutes. It gave 0.6 to 1.3 times the measured value, but 3.5 times for one nitride whose perfect crystal is unstable. It put in the right order all ten pairs that differ only in amount, and whose measured values differ by over 20%. None had interstitials or exchanged atoms, and none was of NiAl, TiN, Ru, Mo, Rh or Ir.", "results": {"r²SCAN": {"the residual resistivity, in µΩ·cm": 48.4, "the same from each cell alone, µΩ·cm": [43.7, 51.9, 49.8], "the same from η of 0.2 to 0.6 eV, µΩ·cm": 50.9, "the same for the perfect crystal, which should give zero, µΩ·cm": 0.1, "states at the Fermi level, per eV and atom": 0.28, "the perfect crystal's states there": 0.31}, "PBEsol": {"the residual resistivity, in µΩ·cm": 48.7, "the same from each cell alone, µΩ·cm": [42.0, 54.8, 49.3], "the same from η of 0.2 to 0.6 eV, µΩ·cm": 50.8, "the same for the perfect crystal, which should give zero, µΩ·cm": 0.1, "states at the Fermi level, per eV and atom": 0.3, "the perfect crystal's states there": 0.32}, "LDA": {"the residual resistivity, in µΩ·cm": 48.6, "the same from each cell alone, µΩ·cm": [41.9, 54.9, 49.0], "the same from η of 0.2 to 0.6 eV, µΩ·cm": 50.7, "the same for the perfect crystal, which should give zero, µΩ·cm": 0.1, "states at the Fermi level, per eV and atom": 0.3, "the perfect crystal's states there": 0.32}}, "the methods' range, as % of their mean": 1, "the resistivity over the number of defects for each 100 of all the sites, µΩ·cm": {"r²SCAN": 17, "PBEsol": 17, "LDA": 17}, "each element's rough share of the states at the Fermi level within the atoms' spheres, in r²SCAN, %": {"Ta": 76, "C": 15, "Ru": 9}, "the relaxed cells, in PBEsol": {"density, g/cm³": 14.3, "the perfect crystal's density, g/cm³": 14.6, "swelling over the perfect crystal with as many sites, % by volume (unsure by 0.5 points or more)": -0.4, "the largest principal strain of any cell against the perfect crystal, at equal volumes, % (unsure by up to 2 points)": 0.2, "rms move of the atoms from their sites, Å": 0.04, "shortest and typical distance from an atom of the first element to the nearest of the second, Å": {"Ru–Ru": [3.26, 4.8], "Ru–Ta": [2.89, 2.97], "Ru–C": [2.12, 2.16], "Ta–Ta": [3.03, 3.1], "Ta–C": [2.13, 2.2], "C–C": [3.0, 3.11]}}, "the first cell": {"vectors, Å": [[6.665, -8.88, 6.657], [-11.086, -6.645, -0.002], [4.441, -6.659, -11.09]], "atoms, Å": [["C", -2.2, -17.75, -4.45], ["C", -2.22, -8.87, -8.87], ["C", 6.68, -15.54, -2.23], ["C", 8.9, -13.32, -2.23], ["C", 0.0, -17.78, -2.23], ["C", 2.22, -11.08, -6.64], ["C", 4.45, -8.88, -6.66], ["C", -4.41, -13.32, -6.64], ["C", 0.0, -15.53, -4.43], ["C", 2.23, -13.31, -4.42], ["C", 4.45, -11.1, -4.44], ["C", -4.42, -15.53, -4.44], ["C", 2.29, -15.53, -2.22], ["C", 4.44, -13.32, -2.21], ["C", 6.67, -11.1, -2.23], ["C", -2.15, -15.53, -2.22], ["C", -4.43, -8.87, -6.66], ["C", 4.45, -15.54, 0.01], ["C", 6.67, -13.31, 0.0], ["C", -2.2, -17.75, 0.0], ["C", -2.2, -11.09, -6.66], ["C", 0.01, -8.86, -6.65], ["C", 2.23, -6.67, -6.64], ["C", -6.65, -11.09, -6.65], ["C", -2.21, -13.31, -4.44], ["C", 0.01, -11.09, -4.43], ["C", 2.23, -8.88, -4.42], ["C", 4.44, -6.66, -4.45], ["C", -4.43, -11.09, -4.45], ["C", 0.01, -13.34, -2.22], ["C", 2.23, -11.13, -2.22], ["C", 4.4, -8.88, -2.22], ["C", -4.42, -13.31, -2.22], ["C", 0.0, -15.52, 0.0], ["C", 2.23, -13.31, 0.0], ["C", 4.45, -11.1, -0.01], ["C", -4.42, -15.52, 0.0], ["C", -4.43, -6.65, -4.45], ["C", 4.45, -13.32, 2.21], ["C", 6.66, -11.1, 2.22], ["C", -2.2, -15.52, 2.22], ["C", -2.21, -8.87, -4.45], ["C", 0.01, -6.66, -4.46], ["C", 2.22, -4.45, -4.44], ["C", -6.65, -8.87, -4.45], ["C", -2.19, -11.09, -2.22], ["C", -0.02, -8.85, -2.23], ["C", 2.22, -6.69, -2.23], ["C", -6.65, -11.09, -2.23], ["C", -2.21, -13.3, 0.01], ["C", 0.02, -11.09, -0.01], ["C", 2.24, -8.87, 0.02], ["C", 4.45, -6.66, 0.01], ["C", -4.43, -11.1, 0.02], ["C", 0.01, -13.31, 2.22], ["C", 2.23, -11.09, 2.2], ["C", 4.45, -8.87, 2.22], ["C", -4.42, -13.31, 2.22], ["C", -6.66, -6.65, -2.21], ["C", 2.23, -13.31, 4.44], ["C", 4.45, -11.09, 4.44], ["C", -4.42, -15.51, 4.45], ["C", -4.43, -8.87, -2.21], ["C", -2.2, -6.65, -2.23], ["C", 0.0, -4.45, -2.23], ["C", -8.87, -8.85, -2.22], ["C", -2.2, -8.87, 0.0], ["C", 0.01, -6.66, 0.0], ["C", 2.23, -4.44, 0.01], ["C", -6.65, -8.87, 0.01], ["C", -2.23, -11.09, 2.22], ["C", 0.01, -8.87, 2.21], ["C", 2.23, -6.66, 2.22], ["C", -6.65, -11.09, 2.22], ["C", -2.17, -13.32, 4.45], ["C", -0.01, -11.09, 4.44], ["C", 2.24, -8.86, 4.43], ["C", 4.5, -6.61, 4.44], ["C", -0.04, -17.76, -6.64], ["C", -6.66, -4.44, 0.0], ["C", 6.67, -17.75, -4.43], ["C", 8.89, -15.53, -4.43], ["C", 0.02, -19.97, -4.44], ["C", -4.43, -6.65, 0.01], ["C", -2.21, -4.43, 0.0], ["C", 0.0, -2.21, 0.0], ["C", -8.87, -6.65, 0.02], ["C", -4.44, -8.88, 2.22], ["C", -2.21, -6.66, 2.22], ["C", 0.01, -4.43, 2.22], ["C", -4.42, -15.49, -8.87], ["C", 2.22, -15.55, -6.64], ["C", 4.46, -13.31, -6.66], ["C", 6.64, -11.1, -6.66], ["C", -2.2, -15.49, -6.65], ["C", 2.22, -17.76, -4.44], ["C", 4.45, -15.53, -4.43], ["C", 6.68, -13.32, -4.44], ["C", -2.24, -13.32, -8.88], ["C", 0.0, -11.09, -8.87], ["C", 2.23, -8.87, -8.87], ["C", 4.41, -6.66, -8.88], ["C", -4.43, -11.04, -8.89], ["C", 0.0, -13.33, -6.65], ["Ru", -2.24, -17.66, -6.68], ["Ru", -4.49, -13.2, -8.82], ["Ru", 0.13, -15.61, -2.22], ["Ru", 0.01, -6.63, -6.68], ["Ru", 2.14, -8.95, -2.16], ["Ru", -4.33, -13.25, 4.43], ["Ta", 6.65, -13.29, -6.64], ["Ta", 2.22, -19.98, -4.43], ["Ta", 4.45, -17.75, -4.43], ["Ta", 6.68, -15.54, -4.52], ["Ta", 8.9, -13.31, -4.45], ["Ta", 0.05, -13.3, -8.87], ["Ta", 2.23, -11.09, -8.87], ["Ta", 4.46, -8.85, -8.87], ["Ta", 0.0, -15.5, -6.69], ["Ta", 2.24, -13.31, -6.64], ["Ta", 4.39, -11.09, -6.65], ["Ta", 0.0, -17.75, -4.44], ["Ta", 2.21, -15.54, -4.43], ["Ta", 4.45, -13.32, -4.43], ["Ta", 6.68, -11.09, -4.46], ["Ta", 0.04, -20.03, -2.18], ["Ta", 2.2, -17.67, -2.22], ["Ta", 4.55, -15.53, -2.19], ["Ta", 6.68, -13.3, -2.21], ["Ta", -2.23, -11.1, -8.88], ["Ta", 0.01, -8.88, -8.86], ["Ta", 2.14, -6.65, -8.86], ["Ta", -4.39, -15.56, -6.65], ["Ta", -2.23, -13.27, -6.67], ["Ta", 0.03, -11.15, -6.65], ["Ta", 2.2, -8.86, -6.7], ["Ta", 4.52, -6.67, -6.68], ["Ta", -2.21, -15.54, -4.46], ["Ta", 0.01, -13.32, -4.43], ["Ta", 2.22, -11.07, -4.41], ["Ta", 4.46, -8.87, -4.44], ["Ta", -2.2, -17.75, -2.17], ["Ta", 2.2, -13.39, -2.21], ["Ta", 4.46, -11.1, -2.22], ["Ta", 0.02, -17.73, -0.02], ["Ta", 2.16, -15.53, -0.01], ["Ta", 4.46, -13.33, 0.0], ["Ta", 6.66, -11.04, 0.0], ["Ta", -4.43, -11.1, -6.68], ["Ta", -2.2, -8.88, -6.66], ["Ta", 2.2, -4.48, -6.67], ["Ta", -4.41, -13.31, -4.37], ["Ta", -2.2, -11.08, -4.43], ["Ta", 0.01, -8.86, -4.45], ["Ta", 2.21, -6.67, -4.43], ["Ta", -4.41, -15.54, -2.23], ["Ta", -2.19, -13.32, -2.22], ["Ta", 0.03, -11.01, -2.22], ["Ta", 4.42, -6.67, -2.22], ["Ta", -2.2, -15.51, 0.01], ["Ta", 0.01, -13.3, -0.01], ["Ta", 2.23, -11.08, -0.03], ["Ta", 4.44, -8.87, -0.01], ["Ta", -2.21, -17.75, 2.2], ["Ta", 0.01, -15.52, 2.27], ["Ta", 2.23, -13.32, 2.21], ["Ta", 4.45, -11.09, 2.21], ["Ta", -6.65, -11.1, -4.44], ["Ta", -4.43, -8.86, -4.45], ["Ta", -2.2, -6.66, -4.45], ["Ta", 0.01, -4.45, -4.45], ["Ta", -4.42, -11.09, -2.21], ["Ta", -2.26, -8.86, -2.23], ["Ta", 0.03, -6.65, -2.18], ["Ta", 2.21, -4.39, -2.2], ["Ta", -4.43, -13.33, -0.07], ["Ta", -2.21, -11.09, 0.0], ["Ta", 0.03, -8.89, -0.02], ["Ta", 2.24, -6.66, -0.02], ["Ta", -4.43, -15.51, 2.23], ["Ta", -2.22, -13.3, 2.24], ["Ta", 0.02, -11.1, 2.21], ["Ta", 2.23, -8.86, 2.28], ["Ta", 4.46, -6.65, 2.26], ["Ta", -2.23, -15.53, 4.4], ["Ta", 0.05, -13.31, 4.44], ["Ta", 2.22, -11.1, 4.43], ["Ta", 4.47, -8.9, 4.44], ["Ta", -6.64, -8.87, -2.21], ["Ta", -4.43, -6.65, -2.22], ["Ta", -2.22, -4.43, -2.22], ["Ta", 0.01, -2.27, -2.22], ["Ta", -6.66, -11.09, -0.05], ["Ta", -4.44, -8.87, 0.03], ["Ta", -2.22, -6.66, -0.01], ["Ta", 0.02, -4.43, 0.0], ["Ta", -4.46, -11.12, 2.25], ["Ta", -2.21, -8.88, 2.23], ["Ta", 0.0, -6.65, 2.2], ["Ta", 2.24, -4.48, 2.23], ["Ta", -2.22, -11.13, 4.44], ["Ta", 0.0, -8.87, 4.44], ["Ta", -8.87, -8.87, 0.0], ["Ta", -6.65, -6.65, -0.01], ["Ta", -4.44, -4.43, 0.01], ["Ta", -2.21, -2.21, 0.02], ["Ta", -4.41, -15.52, 6.65], ["Ta", -6.65, -8.89, 2.24]]}, "run_times": ["relaxations with the learned potential PET-MAD, and not DFT, 4 runs (208 atoms): 29 to 41 s each on 4 vCPUs (AMD EPYC, Intel Xeon).", "PBEsol relaxation, in VASP, 4 runs (208 atoms): 468 to 5,359 s each on 32 vCPUs (AMD EPYC, Intel Xeon).", "r²SCAN single point with optical matrix elements, in VASP, 6 runs (208 atoms): 1,004 to 2,883 s each on 32 vCPUs (AMD EPYC, Intel Xeon).", "PBEsol single point with optical matrix elements, in VASP, 6 runs (208 atoms): 798 to 1,742 s each on 32 vCPUs (AMD EPYC, Intel Xeon).", "LDA single point with optical matrix elements, in VASP, 6 runs (208 atoms): 655 to 1,468 s each on 32 vCPUs (AMD EPYC)."]}